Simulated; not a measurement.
{"formula": "Sr3Pt4Ga4", "space_group": "I-43m", "property": "relaxed structure and formation energy", "method": {"name": "r²SCAN", "program": "our DFT code", "known_error": "On alloys and other crystals with few anions or none in our tests, it missed measured formation enthalpies by 0.05 eV per atom and volumes by 1.5% on average. Its competing phases and elements may have used any of our builds. Put on one zero, their energies agreed within 0.13 meV per atom in nine of ten, but about one magnetic run in fifty ended in another state."}, "notes": ["A learned potential took the relaxation's first steps, and DFT finished it. No distortion of lower symmetry was looked for, except any that an order of spins or orbitals brings, so the crystal may be unstable against one.", "The values with spin–orbit coupling rest on a further run, with no atom moved. All the others leave it out. In our tests on six compounds, our DFT code and VASP differed by 0.01 eV per atom on average in the coupling's effect on the formation energy.", "The hull is built from a list of measured and predicted phases of these elements, in the same method. Most of those were relaxed by a learned potential and then loosely by DFT, which in a few left the potential's cell as it was.", "In our tests the cohesive energies of 22 transition metals missed by 0.4 eV per atom on average, and a compound carries its elements' errors in proportion.", "The states at the Fermi level are averaged over about 0.1 eV.", "The formation energy is relative to fcc Sr (ferromagnetic in r²SCAN, unlike the real metal; the moments lower that metal by about 8 meV per Sr atom), fcc Pt and α-Ga."], "structure": {"cell": {"a": 7.839}, "sites": [["Sr", "6b", 0, 0.5, 0.5], ["Pt", "8c", 0.1357, 0.1357, 0.1357], ["Ga", "8c", 0.3139, 0.3139, 0.3139]], "relaxed_in": "r²SCAN", "before_relaxation": {"source": "a calculated one from the Alexandria database", "space_group": "I-43m", "cell": {"a": 7.913}, "sites": [["Sr", "6b", 0, 0.5, 0.5], ["Pt", "8c", 0.136, 0.136, 0.136], ["Ga", "8c", 0.3141, 0.3141, 0.3141]]}}, "values": {"formation_energy_eV_per_atom": -0.905, "energy_above_hull_meV_per_atom": 22, "cohesive_energy_eV_per_atom": 4.49, "band_gap_eV": 0.0, "states_at_fermi_level_per_eV_per_atom": 0.31, "unenhanced_sommerfeld_coefficient_mJ_per_K2_per_mol_of_atoms": 0.74, "density_g_per_cm3": 9.12, "volume_Å3_per_atom": 21.89, "magnetic_order": "none", "formation_energy_with_spin_orbit_eV_per_atom": -0.884, "band_gap_with_spin_orbit_eV": 0.0, "states_at_fermi_level_with_spin_orbit_per_eV_per_atom": 0.31, "dimensions_of_bonding": 3, "is_polar": false, "nearest_neighbours_Å": {"Pt–Ga": 2.42, "Sr–Ga": 3.21}, "neighbours": {"Sr": "8 Ga (4 at 3.21 and 4 at 3.77 Å), 4 Pt at 3.23 Å and 4 Sr at 3.92 Å", "Pt": "4 Ga (1 at 2.42 and 3 at 2.58 Å), 3 Pt at 3.01 Å and 3 Sr at 3.23 Å", "Ga": "4 Pt (1 at 2.42 and 3 at 2.58 Å) and 6 Sr (3 at 3.21 and 3 at 3.77 Å)"}, "lowest_mixture_of_other_formulas": [{"formula": "SrPtGa", "space_group": "P2_13", "share_of_atoms": 0.545, "formation_energy_eV_per_atom": -0.92, "structure_is_from": "Alexandria"}, {"formula": "SrPt2Ga2", "space_group": "P4/nmm", "share_of_atoms": 0.455, "formation_energy_eV_per_atom": -0.935, "structure_is_from": "Alexandria"}], "energy_above_that_mixture_meV_per_atom": 22}, "notes_on_the_results": {"notes": ["Another structure of this formula, one from Alexandria in space group Immm, lies 1 meV per atom below the crystal, which counts as a tie, and has nearly the same volume.", "No lower state came from starting with parallel spins."]}, "run_times": {"relaxation_and_ground_state": ["The learned potential PET-MAD, first guess at the structure, which DFT may not use (11 atoms): 17 s on 4 vCPUs (AMD EPYC).", "Our DFT code, r²SCAN single point, 5 runs (11 atoms): from 11 s (6×6×6 k-mesh, light settings) to 24 s (8×8×8 k-mesh) on 4 vCPUs (Intel Xeon), summing to 1.7 min.", "Our DFT code, r²SCAN relaxation (11 atoms, 6×6×6 k-mesh, 4 steps): 23 s on 4 vCPUs (Intel Xeon).", "Our DFT code, r²SCAN single point with band energies (11 atoms, 6×6×6 k-mesh, bands at 50 k-points): 40 s on 4 vCPUs (Intel Xeon).", "Our DFT code, r²SCAN single point with density of states (11 atoms, 5×5×5 k-mesh, 10×10×10 k-mesh for the density of states): 36 s on 4 vCPUs (Intel Xeon).", "Our DFT code, r²SCAN+SOC single point with density of states (11 atoms, 5×5×5 k-mesh, 10×10×10 k-mesh for the density of states): 38 s on 16 vCPUs (Intel Xeon).", "Together these used 25 vCPU-minutes."]}}